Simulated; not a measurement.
{"formula": "Ba5P3", "space_group": "P6_3/mcm", "property": "Bader charges", "method": {"name": "r²SCAN+rVV10, with Bader's analysis of the density", "program": "our DFT code", "known_error": "In our tests on over 100 crystals, our DFT code's and VASP's mean charges of an element differed by 0.01 e in the median, and by about 0.3 e at most, in perchlorates, where our DFT code's match a calculation with all the electrons."}, "notes": ["Sites are numbered by element in the order of the structure's list, and are given only where an element's atoms differ by 0.05 e or more.", "A Bader charge is not an oxidation state: in a salt it's usually smaller, and in an alloy it also counts how the atoms share the space.", "Our own script averages the atoms' charges, and gives any maximum of the density on a bond between two like atoms of a non-metal or metalloid to those atoms.", "The remaining notes are on the crystal's structure and ground state.", "r²SCAN+rVV10 can choose the wrong magnetic order, or give one to a crystal that really has none."], "caution": "The crystal's structure or ground state is in some doubt; see the notes after the results.", "values": {"mean_charges_e": {"Ba": 1.19, "P": -1.89}, "charges_of_unlike_sites_e": {"Ba1": 1.26, "Ba2": 1.15}, "mean_basin_volumes_Å3": {"Ba": 30.5, "P": 39.9}, "electrons_outside_the_atoms_per_formula_unit": 0.3}, "structure": {"cell": {"a": 9.258, "c": 7.534}, "sites": [["Ba", "4d", "1/3", "2/3", 0], ["Ba", "6g", 0.2583, 0, 0.25], ["P", "6g", 0.6072, 0, 0.25]], "relaxed_in": "r²SCAN+rVV10", "starting_structure": "a calculated one from the Alexandria database"}, "ground_state": {"method": "r²SCAN+rVV10", "program": "our DFT code", "energy_above_hull_meV_per_atom": 0, "magnetic_order": "ferromagnetic", "kind_of_order_is_decided_in_this_method": false}, "notes_on_the_results": {"notes": ["The density has maxima away from the nuclei, whose 0.30 electrons per formula unit belong to no atom.", "The basins leave out 3% of the cell, where the density is under 0.001 electrons per bohr³ or belongs to no atom.", "The remaining notes are on the crystal's structure and ground state.", "The magnetic order is undecided, since a rougher run with opposed spins, which are slight within the atomic spheres, ended near or below parallel spins and wasn't followed up.", "In r²SCAN+rVV10, a gap as narrow as this crystal's is often half the real one, or less."]}, "run_times": {"this_property": ["Our DFT code, r²SCAN+rVV10 single point with Bader charges (16 atoms, 80 k-points, spin-polarised): 27 s on 16 vCPUs (AMD EPYC)."]}}